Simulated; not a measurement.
{"material": "amorphous SiO₂/largely crystalline HfO₂ with an oxide layer of 50% Ge and 50% Ra", "family": "dipole layers between amorphous silica and largely crystalline hafnia", "design": {"dopant": "Ra", "codopant": "Ge", "share": 50}, "added_cations_1e14_per_cm2": {"Ge": 3.63, "Ra": 3.63}, "method": "Learned potentials made this structure. NEP89 quenched the two films, and PET-MAD relaxed them, and then, with every mass set to 25 u, melted the middle of the stack at 5000 K, held it at 3200 K for 4.5 ps, cooled it to 1400 K in 9 ps and then to 100 K, and relaxed it. r²SCAN at 500 eV (PAW, Γ point, dipole correction) then relaxed it for up to 12 steps, towards 0.12 eV/Å. Atoms tagged 0 stayed where the potentials put them, and those tagged 2 moved as one body. The undoped stacks' and crystalline oxides' values were calculated beforehand in the DFT code, with the same PAW files. A threshold shift is the vacuum step of a blank, which is the same stack with a layer of HfO₂, less this stack's.", "check_against_measurements": "This method missed its check: for six elements, differences between mean shifts were 0.32 V off, where 0.25 was allowed and predicting no change gives 0.44. That supports a large change's direction, and not its size. The other quantities are unchecked. No measured shift was compared for Ge. No measured shift was compared for Ra.", "limits": "There is no silicon channel, gate metal or fixed charge, and the layer was put at the interface by hand. The potentials have no explicit long-range electrostatics. PET-MAD's energies favour large dipoles more than r²SCAN's do, so it probably exaggerates differences between layers. The slab's free faces can set its gap. The melt's height is fixed by an assumed volume for each oxide, which the added thickness mostly repeats.", "note": "This is one small glass. Its step scatters from glass to glass by 0.6 to 1.2 V, depending on the layer, so only the mean of many is a prediction. A state's shares are as the DFT code divides it among the atoms, and another division would give other shares.", "zero_of_the_shifts": "The blank only adds HfO₂ to HfO₂, which should shift nothing, yet its vacuum step lies 0.26 ± 0.05 V from that of the stack with no layer, for an unknown cause. So the zero of these shifts is unsure by about that much, and those from the blank were mostly more negative than the measured ones.", "threshold_shift_of_all_cells_V": {"mean": -0.895, "standard_error": 0.082, "cells": 118, "mean_from_the_stack_with_no_layer": -0.644}, "r2SCAN": {"vacuum_step_hafnia_less_silica_eV": -0.419, "slab_gap_eV": 4.007, "highest_filled_state_shares": {"Si": 0.03, "O": 0.93, "Hf": 0.01, "Ge": 0.01, "Ra": 0.02}, "lowest_empty_state_shares": {"Si": 0.08, "O": 0.64, "Hf": 0.03, "Ge": 0.1, "Ra": 0.14}, "threshold_shift_V": -1.723, "largest_force_left_eV_per_angstrom": 0.044, "dopants": {"Ge": {"effective_coordination_number": 3.91, "oxygen_bond_angstrom": 1.752, "share_of_its_oxygens_on_Si": 0.47, "share_of_its_oxygens_on_Hf": 0.33}, "Ra": {"effective_coordination_number": 5.5, "oxygen_bond_angstrom": 2.768, "share_of_its_oxygens_on_Si": 0.55, "share_of_its_oxygens_on_Hf": 0.32}}, "Si_O_Si_bridges": 42, "oxygens_on_one_Si": 12, "O_O_bonds": 0}, "structure_from_the_learned_potentials": {"cell_angstrom": [10.5, 10.5, 30.0], "elements": "Si Si O O O Si O Si Si O O Si O O Si O O O O O O Si O O Si Si Si Si O O O Si O O O O Si O Si O O O O O Si O O O Si O O Si O Si O O Si O O O Si O Si O O O O O Si O Si O Hf O Hf O O O O O O O O O Hf Hf Hf Hf O O O O O O O Hf Hf Hf O O O O O Hf Hf O O O O Hf O Hf O O O Hf O Hf Hf O Hf O O Hf O O O O Hf Hf Hf O Hf O O O O O Hf O Hf O O O Ge Ge O Ra O Ge O O Ge Ra Ra O Ra O O O O O O O", "tags": "11010011101110000100101101000010011000100000001101111100010111110011101111111111112121212122211211222122222122221212212212121221212111212111122211111111111111111111", "positions_angstrom": [[9.479, 5.906, 12.605], [5.734, 7.543, 9.586], [6.332, 1.3, 5.296], [3.0, 5.064, 12.778], [5.314, 8.679, 8.503], [4.929, 1.329, 6.15], [5.43, 1.175, 12.216], [8.159, 4.134, 10.683], [3.05, 4.735, 16.706], [9.841, 3.925, 7.023], [6.896, 3.25, 11.247], [0.098, 8.582, 13.507], [1.537, 3.333, 11.447], [1.359, 10.039, 5.542], [8.41, 9.022, 7.49], [3.289, 8.158, 5.723], [5.456, 6.79, 6.519], [0.498, 5.632, 12.079], [3.045, 9.826, 7.736], [9.927, 9.384, 7.061], [4.542, 6.611, 10.132], [8.284, 3.799, 7.485], [2.756, 1.004, 12.142], [2.561, 3.219, 17.034], [10.483, 0.13, 6.188], [9.329, 7.999, 16.132], [7.74, 1.018, 6.07], [6.879, 6.454, 7.214], [4.402, 2.863, 6.23], [0.426, 1.409, 7.058], [1.602, 8.445, 12.961], [3.821, 6.833, 6.502], [3.861, 0.31, 5.459], [8.136, 1.343, 12.568], [8.358, 5.609, 11.365], [8.003, 7.577, 6.885], [0.567, 2.962, 7.449], [3.082, 6.84, 7.98], [0.31, 2.648, 10.622], [7.867, 2.301, 7.057], [8.279, 9.181, 9.082], [9.19, 0.723, 5.317], [6.716, 6.516, 8.833], [3.444, 5.372, 5.875], [4.472, 10.071, 8.509], [1.948, 3.514, 6.875], [10.474, 1.119, 11.138], [4.242, 0.049, 10.036], [2.856, 9.693, 6.105], [9.542, 7.569, 12.78], [9.501, 3.394, 11.168], [3.469, 5.816, 9.172], [6.466, 8.454, 10.736], [9.394, 0.394, 12.123], [8.104, 3.951, 9.076], [0.556, 2.949, 9.067], [3.469, 4.04, 6.825], [10.171, 10.181, 13.346], [7.447, 10.14, 6.852], [7.855, 7.952, 15.583], [6.83, 1.672, 11.595], [0.051, 8.269, 15.083], [1.856, 4.935, 11.635], [9.108, 5.173, 13.94], [3.98, 4.497, 8.33], [5.157, 0.792, 7.683], [2.272, 5.475, 10.174], [7.02, 0.689, 10.275], [4.067, 0.333, 11.648], [7.414, 4.981, 6.789], [7.527, 9.658, 10.357], [8.633, 9.605, 11.508], [7.638, 6.296, 20.497], [2.428, 7.736, 21.03], [7.671, 1.095, 20.611], [1.683, 5.527, 16.155], [9.402, 10.43, 20.887], [9.46, 5.216, 20.667], [7.606, 7.733, 19.095], [0.272, 0.059, 18.866], [5.909, 7.684, 21.07], [4.161, 2.597, 19.17], [2.409, 9.445, 24.696], [7.563, 10.219, 19.048], [2.406, 2.761, 23.17], [2.408, 3.686, 19.254], [5.906, 8.01, 23.176], [9.306, 9.043, 19.406], [4.157, 6.606, 22.69], [5.966, 2.456, 20.966], [9.408, 9.441, 24.7], [7.656, 9.128, 22.883], [2.406, 1.385, 24.642], [9.369, 7.7, 21.008], [0.431, 0.984, 15.972], [4.159, 0.096, 24.267], [2.528, 8.989, 19.239], [9.382, 3.723, 19.25], [2.407, 6.635, 24.645], [0.657, 9.128, 22.88], [0.66, 6.607, 22.689], [9.405, 2.483, 21.014], [0.657, 3.878, 22.877], [5.907, 2.762, 23.17], [7.658, 0.094, 24.268], [2.405, 4.193, 24.696], [7.655, 6.608, 22.689], [3.562, 5.206, 18.18], [4.156, 1.357, 22.686], [7.657, 5.345, 24.269], [0.659, 1.356, 22.684], [9.407, 2.761, 23.17], [0.679, 2.627, 19.159], [5.908, 4.19, 24.699], [5.9, 10.427, 20.981], [4.157, 5.345, 24.271], [7.658, 1.357, 22.685], [5.95, 9.038, 19.541], [0.658, 5.344, 24.268], [9.408, 6.632, 24.643], [0.624, 1.186, 20.587], [4.157, 3.879, 22.882], [2.447, 5.209, 20.636], [9.407, 8.011, 23.174], [2.386, 0.001, 20.552], [4.16, 9.131, 22.879], [9.407, 1.381, 24.638], [0.712, 5.167, 18.793], [2.408, 8.011, 23.173], [4.194, 1.148, 20.605], [0.658, 0.096, 24.266], [4.403, 10.327, 18.926], [4.107, 6.412, 20.573], [2.416, 2.476, 21.031], [5.906, 9.439, 24.704], [3.216, 10.322, 14.759], [9.408, 4.191, 24.697], [7.778, 2.418, 19.057], [6.094, 3.601, 19.094], [5.714, 5.227, 20.376], [0.664, 6.451, 20.554], [5.908, 1.379, 24.637], [7.658, 3.879, 22.88], [5.904, 6.63, 24.645], [3.11, 9.016, 13.682], [4.139, 5.818, 13.917], [9.668, 3.913, 17.107], [4.448, 1.204, 16.679], [9.616, 9.189, 17.224], [0.596, 10.301, 17.125], [4.216, 7.817, 19.098], [2.138, 9.504, 17.334], [0.224, 5.283, 17.074], [7.342, 4.982, 15.845], [1.519, 2.178, 14.11], [3.819, 7.511, 14.336], [6.595, 8.26, 13.458], [4.241, 9.314, 12.328], [5.803, 5.809, 13.557], [5.874, 3.325, 17.196], [4.019, 4.83, 15.395], [9.61, 6.604, 16.912], [7.699, 4.952, 18.892], [0.678, 7.951, 19.197]]}, "structure_after_r2SCAN": {"cell_angstrom": [10.5, 10.5, 30.0], "elements": "Si Si O O O Si O Si Si O O Si O O Si O O O O O O Si O O Si Si Si Si O O O Si O O O O Si O Si O O O O O Si O O O Si O O Si O Si O O Si O O O Si O Si O O O O O Si O Si O Hf O Hf O O O O O O O O O Hf Hf Hf Hf O O O O O O O Hf Hf Hf O O O O O Hf Hf O O O O Hf O Hf O O O Hf O Hf Hf O Hf O O Hf O O O O Hf Hf Hf O Hf O O O O O Hf O Hf O O O Ge Ge O Ra O Ge O O Ge Ra Ra O Ra O O O O O O O", "tags": "11010011101110000100101101000010011000100000001101111100010111110011101111111111112121212122211211222122222122221212212212121221212111212111122211111111111111111111", "positions_angstrom": [[9.468, 5.839, 12.599], [5.736, 7.549, 9.586], [6.332, 1.3, 5.296], [2.859, 4.973, 12.937], [5.314, 8.679, 8.503], [4.929, 1.329, 6.15], [5.441, 1.088, 12.199], [8.135, 4.097, 10.69], [3.024, 4.508, 16.911], [9.841, 3.925, 7.023], [6.879, 3.195, 11.241], [0.043, 8.491, 13.596], [1.495, 3.271, 11.513], [1.359, 10.039, 5.542], [8.41, 9.022, 7.49], [3.289, 8.158, 5.723], [5.456, 6.79, 6.519], [0.454, 5.632, 11.967], [3.045, 9.826, 7.736], [9.927, 9.384, 7.061], [4.546, 6.613, 10.125], [8.284, 3.799, 7.485], [2.76, 0.917, 12.143], [2.542, 2.979, 17.194], [10.483, 0.13, 6.188], [9.273, 7.745, 16.242], [7.74, 1.018, 6.07], [6.879, 6.454, 7.214], [4.402, 2.863, 6.23], [0.426, 1.409, 7.058], [1.549, 8.321, 13.052], [3.821, 6.833, 6.502], [3.861, 0.31, 5.459], [8.137, 1.293, 12.589], [8.318, 5.569, 11.371], [8.003, 7.577, 6.885], [0.567, 2.962, 7.449], [3.082, 6.84, 7.98], [0.3, 2.606, 10.636], [7.867, 2.301, 7.057], [8.279, 9.181, 9.082], [9.19, 0.723, 5.317], [6.716, 6.516, 8.833], [3.444, 5.372, 5.875], [4.472, 10.071, 8.509], [1.948, 3.514, 6.875], [10.456, 1.072, 11.153], [4.25, -0.005, 10.047], [2.856, 9.693, 6.105], [9.485, 7.496, 12.845], [9.473, 3.341, 11.138], [3.467, 5.806, 9.191], [6.465, 8.435, 10.746], [9.396, 0.331, 12.154], [8.104, 3.951, 9.076], [0.556, 2.949, 9.067], [3.469, 4.04, 6.825], [10.159, 10.108, 13.387], [7.447, 10.14, 6.852], [7.788, 7.719, 15.717], [6.836, 1.619, 11.604], [-0.058, 8.154, 15.164], [1.825, 4.869, 11.695], [9.108, 5.047, 13.897], [3.98, 4.497, 8.33], [5.157, 0.792, 7.683], [2.342, 5.393, 10.244], [7.062, 0.656, 10.278], [4.075, 0.237, 11.676], [7.414, 4.981, 6.789], [7.542, 9.619, 10.382], [8.645, 9.546, 11.527], [7.622, 5.899, 20.698], [2.427, 7.346, 21.234], [7.668, 0.712, 20.821], [1.652, 5.305, 16.402], [9.398, 10.028, 21.13], [9.454, 4.822, 20.87], [7.607, 7.358, 19.33], [0.152, -0.222, 19.063], [5.899, 7.276, 21.287], [4.138, 2.224, 19.364], [2.402, 9.01, 24.909], [7.557, 9.842, 19.288], [2.4, 2.326, 23.384], [2.409, 3.33, 19.434], [5.899, 7.575, 23.39], [9.297, 8.676, 19.619], [4.15, 6.172, 22.904], [5.951, 2.05, 21.168], [9.401, 9.006, 24.914], [7.649, 8.694, 23.097], [2.399, 0.95, 24.856], [9.372, 7.301, 21.22], [0.408, 0.695, 16.164], [4.152, -0.339, 24.481], [2.549, 8.624, 19.435], [9.361, 3.361, 19.421], [2.4, 6.2, 24.859], [0.65, 8.693, 23.094], [0.653, 6.172, 22.903], [9.393, 2.091, 21.221], [0.65, 3.443, 23.091], [5.9, 2.327, 23.384], [7.651, -0.341, 24.482], [2.398, 3.758, 24.91], [7.648, 6.174, 22.903], [3.535, 4.91, 18.412], [4.149, 0.922, 22.9], [7.65, 4.91, 24.483], [0.652, 0.922, 22.898], [9.4, 2.326, 23.384], [0.681, 2.3, 19.369], [5.901, 3.755, 24.913], [5.89, 10.027, 21.222], [4.15, 4.91, 24.485], [7.651, 0.922, 22.899], [5.942, 8.663, 19.782], [0.651, 4.909, 24.482], [9.401, 6.197, 24.857], [0.602, 0.825, 20.786], [4.15, 3.444, 23.096], [2.428, 4.816, 20.843], [9.4, 7.576, 23.388], [2.345, -0.381, 20.738], [4.153, 8.696, 23.092], [9.4, 0.946, 24.852], [0.677, 4.873, 18.987], [2.401, 7.576, 23.387], [4.18, 0.773, 20.802], [0.651, -0.339, 24.48], [4.387, 9.945, 19.173], [4.094, 6.011, 20.763], [2.412, 2.082, 21.238], [5.9, 9.004, 24.918], [3.126, 10.168, 14.812], [9.401, 3.756, 24.911], [7.778, 2.04, 19.264], [6.097, 3.222, 19.245], [5.693, 4.832, 20.568], [0.651, 6.088, 20.756], [5.901, 0.944, 24.851], [7.651, 3.444, 23.094], [5.897, 6.195, 24.859], [3.088, 8.871, 13.719], [4.053, 5.651, 14.076], [9.642, 3.628, 17.305], [4.275, 0.856, 16.892], [9.596, 8.845, 17.421], [0.531, 10.019, 17.332], [4.221, 7.435, 19.313], [2.109, 9.277, 17.584], [0.179, 5.014, 17.277], [7.338, 4.688, 15.895], [1.557, 1.895, 14.245], [3.81, 7.383, 14.392], [6.614, 7.918, 13.471], [4.228, 9.224, 12.376], [5.69, 5.509, 13.646], [5.845, 3.011, 17.367], [3.979, 4.725, 15.602], [9.575, 6.304, 16.933], [7.683, 4.589, 19.092], [0.677, 7.618, 19.412]]}, "run_times": ["melt and quench of 2 cells with the learned potential PET-MAD, 64 runs (164 atoms): 2,034 to 4,594 s each on 4 vCPUs (AMD EPYC, Intel Xeon).", "r²SCAN relaxation, 128 runs (164 atoms): 271 to 3,019 s each on 16 vCPUs (AMD EPYC, Intel Xeon).", "HSE06 single point, 4 runs (164 atoms): 438 to 837 s each on 16 vCPUs (AMD EPYC, Intel Xeon)."]}